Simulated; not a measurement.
{"property": "segregation of a dopant, solute or vacancy to a planar fault", "host": "Ir", "host_structure": "fcc", "fault": "intrinsic stacking fault on (1 1 1)", "guest": "Rh on a site of Ir", "series": ["Guests on sites of Ir at the intrinsic stacking fault on (1 1 1) in fcc Ir"], "definition": "A segregation energy is that of the cell with the guest at a site, less that with it at the reference, 12.2 Å from the fault's middle. A negative one means that the fault binds the guest.", "method": "r²SCAN, with plane waves and PAW, in a fixed periodic cell of 132 sites, in which the faults lie 24 Å apart and the guest 9.4 Å from its images. The learned potential PET-MAD, which knows no charge, relaxed 15 starts, with the guest or its neighbours pushed off each site. r²SCAN relaxed every atom, from each ideal site, keeping each start's symmetry. The plane waves faded out smoothly about a cutoff of 570 eV, with Gaussian smearing of 0.2 eV, and energies are taken to zero width. It was relaxed on 4×4×1 k-points, and its energy is on 7×7×2. The DFT code's search for lower electronic states ran on each final structure, on the coarser mesh, and included magnetic ones. PBEsol and RPBE repeated the main sites as single points on r²SCAN's structures, at 360 and 360 eV. The structures were scaled by 0.996 for PBEsol and 1.011 for RPBE, which brings the pure host to that functional's own volume. There is no spin–orbit coupling, and no vibration or temperature. Neighbours are listed out to 3.32 Å, or to 1.22 times the nearest one's distance if that is more.", "known_errors": "No segregation energy has been checked directly. The changes that they imply in an intrinsic fault's energy missed their check against four measured alloys of Cu and Ag, with 5 to 10% of solute: all fell, as measured, but the median error was 75% (8 mJ/m²), and the three of Cu fell too far. Wider or longer cells, or denser k-meshes, moved the energies of ten substitutional solutes in nonmagnetic elemental metals by 0.005 eV (5%) on average, and at most by 0.02. Larger cells weren't tried in compounds. A search with three times the starts and no symmetry changed one of 13 cases drawn at random, none of them an interstitial, by over 0.01 eV. That was Ni in TiN, by 0.06, which can leave its site in several directions. A metal's expansion is an estimate, corrected by the finer mesh's stress and a guessed stiffness, and can differ by 0.05 Å from its relaxed structure's.", "segregation_energy_on_the_site_nearest_the_fault's_middle_eV": {"r2SCAN": -0.052, "PBEsol": -0.048, "RPBE": -0.046}, "agreement": "The methods agree on the sign. They span 0.006, or 12% of their mean size.", "sites": [{"height_ang": -1.12, "segregation_energy_eV": {"r2SCAN": -0.052, "PBEsol": -0.048, "RPBE": -0.046}, "r2SCAN": {"without_the_guest": {"stacking": "hexagonal", "neighbours_ang": "9 Ir at 2.718, 3 Ir at 2.741", "bader_charge_e": -0.02}, "neighbours_ang": "9 Ir at 2.719, 3 Ir at 2.744", "move_off_the_site_ang": 0.0, "bader_charge_e": 0.12, "segregation_on_the_coarser_mesh_eV": -0.065}}, {"height_ang": -3.34, "segregation_energy_eV": {"r2SCAN": -0.005, "PBEsol": -0.002, "RPBE": -0.002}, "r2SCAN": {"without_the_guest": {"stacking": "cubic", "neighbours_ang": "6 Ir at 2.715, 6 Ir at 2.719", "bader_charge_e": 0.02}, "neighbours_ang": "6 Ir at 2.716, 6 Ir at 2.720", "move_off_the_site_ang": 0.0, "bader_charge_e": 0.15, "segregation_on_the_coarser_mesh_eV": -0.019}}, {"height_ang": -5.55, "segregation_energy_eV": {"r2SCAN": 0.002}, "r2SCAN": {"without_the_guest": {"stacking": "cubic", "neighbours_ang": "3 Ir at 2.713, 9 Ir at 2.720", "bader_charge_e": 0.0}, "neighbours_ang": "9 Ir at 2.719, 3 Ir at 2.725", "move_off_the_site_ang": 0.0, "bader_charge_e": 0.13, "segregation_on_the_coarser_mesh_eV": -0.01}}, {"height_ang": -10.0, "segregation_energy_eV": {"r2SCAN": -0.001}, "r2SCAN": {"without_the_guest": {"stacking": "cubic", "neighbours_ang": "12 Ir at 2.719", "bader_charge_e": 0.0}, "neighbours_ang": "12 Ir at 2.720", "move_off_the_site_ang": 0.0, "bader_charge_e": 0.14, "segregation_on_the_coarser_mesh_eV": -0.007}}, {"height_ang": -12.22, "role": "the reference", "stands_at_eV": 0.0, "r2SCAN": {"without_the_guest": {"stacking": "cubic", "neighbours_ang": "12 Ir at 2.719", "bader_charge_e": 0.0}, "neighbours_ang": "12 Ir at 2.720", "move_off_the_site_ang": 0.0, "bader_charge_e": 0.13}}], "change_in_the_fault's_energy_for_each_percent_of_those_sites_mJ_per_m2": {"about": "It's an estimate for dilute guests spread at random, with no segregation. One part sums the energies on the 6 atomic planes of Ir nearest the fault, and is uncertain by about 0.8, from the reference alone. The other is from the clean fault's energies in the DFT code under biaxial strains of ±2%, as each per cent changes the lattice by −0.012%, taken as alike along all axes.", "r2SCAN": -2.6, "its_parts": {"from_the_sites": -2.8, "from_the_lattice": 0.2}}, "relaxation_volume_at_the_reference_from_the_cell's_pressure_r2SCAN_ang3": -0.5, "clean_fault_r2SCAN": {"energy_mJ_per_m2": 437, "expansion_along_the_normal_ang": 0.01, "volume_for_each_site_ang3": 14.22}, "perfect_crystal_r2SCAN": {"space_group": "Fm-3m (225)", "unstrained_cell_to_which_the_indices_refer": {"a_ang": 3.845, "b_ang": 3.845, "c_ang": 3.845, "alpha": 90.0, "beta": 90.0, "gamma": 90.0}, "bulk_modulus_at_fixed_shape_and_sites_GPa": 377}, "structures_r2SCAN": {"about": "The atoms are those nearest the guest, in Å from it, with z along the fault's normal.", "cell_ang": [[8.157, -4.709, 0.0], [0.0, 9.419, 0.0], [0.0, 0.0, 24.431]], "at_a_height_of_-1.12_ang": ["Rh 0.000 0.000 0.000", "Ir 1.361 0.786 -2.214", "Ir 0.000 -1.572 -2.214", "Ir -1.361 0.786 -2.214", "Ir 1.360 2.356 0.003", "Ir 2.720 0.000 0.003", "Ir -1.360 -2.355 0.003", "Ir 1.360 -2.355 0.003", "Ir -2.720 0.000 0.003", "Ir -1.360 2.356 0.003", "Ir 1.359 0.785 2.251", "Ir 0.000 -1.569 2.251", "Ir -1.359 0.785 2.251", "Ir -2.713 -1.567 -2.207", "Ir 2.713 -1.567 -2.207", "Ir 0.000 3.133 -2.207", "Ir -2.714 -1.567 2.242", "Ir 2.714 -1.567 2.242", "Ir 0.000 3.134 2.242", "Ir 0.000 0.000 4.455", "Ir -1.359 -0.785 -4.425", "Ir 0.000 1.569 -4.425", "Ir 1.359 -0.785 -4.425", "Ir 2.719 3.139 -2.210", "Ir 4.078 0.785 -2.210", "Ir -1.359 -3.924 -2.210", "Ir 1.359 -3.924 -2.210", "Ir -4.078 0.785 -2.210", "Ir -2.719 3.139 -2.210", "Ir -4.077 -2.354 0.003"], "at_the_reference": ["Rh 0.000 0.000 0.000", "Ir 1.360 2.356 0.000", "Ir 2.720 0.000 0.000", "Ir -1.360 -2.356 0.000", "Ir 1.360 -2.356 0.000", "Ir -2.720 0.000 0.000", "Ir -1.360 2.356 0.000", "Ir 1.360 0.785 -2.222", "Ir -1.360 -0.785 2.222", "Ir 1.360 -0.785 2.222", "Ir 0.000 -1.571 -2.222", "Ir 0.000 1.571 2.222", "Ir -1.360 0.785 -2.222", "Ir 2.715 1.567 2.216", "Ir -2.715 -1.567 -2.216", "Ir 0.000 -3.135 2.216", "Ir 2.715 -1.567 -2.216", "Ir -2.715 1.567 2.216", "Ir 0.000 3.135 -2.216", "Ir 1.360 0.785 4.439", "Ir -4.078 -0.785 2.219", "Ir 2.719 3.139 -2.219", "Ir -2.719 -3.139 2.219", "Ir 4.078 0.785 -2.219", "Ir 4.078 2.355 0.000", "Ir -1.360 -0.785 -4.439", "Ir -1.359 -3.924 -2.219", "Ir 0.000 -1.570 4.439", "Ir 1.360 -0.785 -4.439", "Ir 0.000 4.709 0.000"]}, "run_times": ["r²SCAN relaxation of the perfect crystal, in the DFT code (1 atoms): 14 s on 8 vCPUs (AMD EPYC).", "r²SCAN relaxation of a fault, with single points of it and of the perfect crystal, in the DFT code, in which at least one calculation stopped for want of memory (11 atoms): 489 s on 16 vCPUs (AMD EPYC).", "a search of a guest's sites and forms on the learned potential PET-MAD (132 atoms): 56 s on 16 vCPUs (AMD EPYC).", "r²SCAN runs of the wide cell without a guest, in the DFT code, 2 runs (132 atoms): 112 to 470 s each on 16 vCPUs (AMD EPYC).", "r²SCAN relaxation and single point of a guest at one site, in the DFT code, 5 runs (132 atoms): 1,729 to 3,424 s each on 16 vCPUs (AMD EPYC).", "PBEsol search for the perfect crystal's volume, in the DFT code (1 atoms): 5 s on 8 vCPUs (AMD EPYC).", "PBEsol single points on r²SCAN's structures, in the DFT code, 3 runs (132 atoms): 369 to 1,043 s each on 16 vCPUs (AMD EPYC, Intel Xeon).", "RPBE search for the perfect crystal's volume, in the DFT code (1 atoms): 4 s on 8 vCPUs (AMD EPYC).", "RPBE single points on r²SCAN's structures, in the DFT code, 3 runs (132 atoms): 416 to 866 s each on 16 vCPUs (AMD EPYC, Intel Xeon)."]}